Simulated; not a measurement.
{"formula": "Pr8CoGa3", "space_group": "P6_3mc", "property": "orbital make-up of the electronic states", "method": {"name": "r²SCAN, with Löwdin's projections of the states", "program": "our DFT code", "known_error": "In our tests on 61 crystals, our DFT code and VASP agreed within 0.05 eV on a centre and 1 point on a share nine times in ten, but another choice of orbitals often changes a share by 10 to 60% of itself, and typically moves a centre by 0.1 eV, or by 0.3 for an early metal's d and 0.7 for a metal's p."}, "notes": ["Our DFT code projects the states on free atoms' orbitals, made orthogonal by Löwdin's method, and our own script averages over energy, so counts and shares are approximate.", "A shell's centre is the mean energy of the middle 80% of its filled states, over all its element's atoms, and its marks are the means around their 10% and 90% points. Its count includes its share of the bonds, so a formally empty shell has one too.", "Energies are from the Fermi level, and states are counted down to −12 eV, or −17 for Pr 5d, Ga 4s and Ga 4p. A shell may have gaps between its marks, so its centre is a mean and needn't be a level. Weight in a distant band can pull a mark far out, and the centre too.", "Densities of states are of both spins, and are converged to about 5%, except beside narrow peaks and in dips. Those at the Fermi level are averaged over about 0.1 eV, so beside a steep edge they take in its tail.", "The rest of the states lies in shells that aren't named, such as most elements' outer s, or in no orbital, as between the atoms. Most metals' empty p shells aren't projected on, so their neighbours' counts and shares take in part of that weight.", "The d shell of Pr is wide enough to take in part of the neighbours' states, so its weight in the filled states and at the Fermi level can be too high.", "The remaining notes are on the crystal's structure and ground state.", "Pr is calculated as trivalent, with its 4f electrons held in the core, so their moment and levels are left out. Its PAW file is pslibrary's, regenerated with an added f projector that was set by agreement with VASP.", "r²SCAN can give a metal moments that are too large, or that the real one lacks, and can choose the wrong order."], "caution": "The crystal's structure or ground state is in some doubt; see the notes after the results.", "structure": {"cell": {"a": 10.52, "c": 7.131}, "sites": [["Pr", "2a", 0, 0, 0], ["Pr", "2b", "1/3", "2/3", 0.1066], ["Pr", "6c", 0.1704, 0.8296, 0.7838], ["Pr", "6c", 0.4629, 0.5371, 0.4864], ["Co", "2b", "1/3", "2/3", 0.7186], ["Ga", "6c", 0.1645, 0.8355, 0.2385]], "relaxed_in": "r²SCAN", "starting_structure": "a calculated one from the Materials Project"}, "values": {"filled_shells": {"Pr 5d": {"electrons_per_atom": 2.2, "centre_eV": -1.51, "lower_mark_eV": -3.9, "upper_mark_eV": -0.4}, "Co 3d": {"electrons_per_atom": 7.8, "centre_eV": -1.95, "lower_mark_eV": -2.7, "upper_mark_eV": -1.0}, "Ga 4s": {"electrons_per_atom": 1.2, "centre_eV": -6.05, "lower_mark_eV": -6.4, "upper_mark_eV": -5.3}, "Ga 4p": {"electrons_per_atom": 2.3, "centre_eV": -1.52, "lower_mark_eV": -2.5, "upper_mark_eV": -0.6}}, "states_at_the_fermi_level_per_eV_per_atom": 0.28, "mean_states_per_eV_per_atom_in_ranges_from_the_fermi_level": {"−1.5 to 0 eV": 0.93, "−0.3 to 0 eV": 0.43, "0 to 0.3 eV": 0.78, "0 to 1.5 eV": 1.1}, "shares_at_the_fermi_level_percent": {"Pr 5d": 71, "Ga 4p": 14, "Co 3d": 5, "Ga 4s": 1, "the rest": 10}, "states_at_the_fermi_level_per_eV_per_atom_of_its_element": {"Pr 5d": 0.3, "Co 3d": 0.16, "Ga 4s": 0.01, "Ga 4p": 0.16}}, "ground_state": {"method": "r²SCAN", "program": "our DFT code", "energy_above_hull_meV_per_atom": 0, "magnetic_order_without_4f_moments": "ferrimagnetic", "kind_of_order_is_decided_in_this_method": false}, "notes_on_the_results": {"notes": ["Within 1.5 eV of the Fermi level the density of states, per eV and atom and averaged over about 0.1 eV, is highest (1.45) at −1.20 eV. It stays above half of that from −2.78 to −0.33 eV, which reaches beyond those 1.5 eV. Within 1.5 eV of the Fermi level it is lowest (0.28) at the Fermi level.", "The remaining notes are on the crystal's structure and ground state.", "The magnetic order is undecided, since the lowest states are too close to rank with confidence."]}, "run_times": {"this_property": ["Our DFT code, r²SCAN single point with density of states (24 atoms, 80 k-points, 576-point k-mesh for the density of states, spin-polarised): 7.3 min on 16 vCPUs (AMD EPYC)."]}}